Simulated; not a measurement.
{"formula": "La8CoAu2", "space_group": "C2/m", "property": "orbital make-up of the electronic states", "method": {"name": "r²SCAN, with Löwdin's projections of the states", "program": "our DFT code", "known_error": "In our tests on 61 crystals, our DFT code and VASP agreed within 0.05 eV on a centre and 1 point on a share nine times in ten, but another choice of orbitals often changes a share by 10 to 60% of itself, and typically moves a centre by 0.1 eV, or by 0.3 for an early metal's d and 0.7 for a metal's p."}, "notes": ["Our DFT code projects the states on free atoms' orbitals, made orthogonal by Löwdin's method, and our own script averages over energy, so counts and shares are approximate.", "A shell's centre is the mean energy of the middle 80% of its filled states, over all its element's atoms, and its marks are the means around their 10% and 90% points. Its count includes its share of the bonds, so a formally empty shell has one too.", "Energies are from the Fermi level, and states are counted down to −12 eV, or −17 for La 5d. A shell may have gaps between its marks, so its centre is a mean and needn't be a level. Weight in a distant band can pull a mark far out, and the centre too.", "Densities of states are of both spins, and are converged to about 5%, except beside narrow peaks and in dips. Those at the Fermi level are averaged over about 0.1 eV, so beside a steep edge they take in its tail.", "The rest of the states lies in shells that aren't named, such as most elements' outer s, or in no orbital, as between the atoms. Most metals' empty p shells aren't projected on, so their neighbours' counts and shares take in part of that weight.", "The d shell of La is wide enough to take in part of the neighbours' states, so its weight in the filled states and at the Fermi level can be too high.", "The f shell of La is empty in the free atom, so its count is mixed in from other states, and its weight in the filled states and at the Fermi level depends much on the projection.", "These states are calculated without spin–orbit coupling, which would split Au 5d.", "The remaining notes are on the crystal's structure and ground state.", "r²SCAN puts the magnetic metals Cr, Fe and Co too low in energy beside many of their compounds, so one that has been made can seem unstable, most of all where that element is among its competing phases.", "r²SCAN can give a metal moments that are too large, or that the real one lacks, and can choose the wrong order."], "structure": {"cell": {"a": 19.161, "b": 5.24, "c": 7.041, "beta": 109.35}, "sites": [["La", "4i", 0.0885, 0, 0.4603], ["La", "4i", 0.1675, 0, 1.0045], ["La", "4i", 0.2987, 0, 0.6654], ["La", "4i", 0.4788, 0, 0.1982], ["Co", "2a", 0, 0, 0], ["Au", "4i", 0.3294, 0, 0.2638]], "relaxed_in": "r²SCAN", "starting_structure": "a guess, made by putting other elements into a known structure and scaling its cell"}, "values": {"filled_shells": {"La 5d": {"electrons_per_atom": 2.3, "centre_eV": -1.28, "lower_mark_eV": -4.1, "upper_mark_eV": -0.3}, "La 4f": {"electrons_per_atom": 0.1, "centre_eV": -1.05, "lower_mark_eV": -4.2, "upper_mark_eV": -0.1}, "Co 3d": {"electrons_per_atom": 7.7, "centre_eV": -1.96, "lower_mark_eV": -3.0, "upper_mark_eV": -0.9}, "Au 5d": {"electrons_per_atom": 9.4, "centre_eV": -4.92, "lower_mark_eV": -5.1, "upper_mark_eV": -4.8}}, "states_at_the_fermi_level_per_eV_per_atom": 0.92, "mean_states_per_eV_per_atom_in_ranges_from_the_fermi_level": {"−1.5 to 0 eV": 1.18, "−0.3 to 0 eV": 0.95, "0 to 0.3 eV": 0.91, "0 to 1.5 eV": 1.44}, "shares_at_the_fermi_level_percent": {"La 5d": 69, "La 4f": 9, "Co 3d": 4, "Au 5d": 1, "the rest": 17}, "states_at_the_fermi_level_per_eV_per_atom_of_its_element": {"La 5d": 0.87, "La 4f": 0.11, "Co 3d": 0.39, "Au 5d": 0.064}}, "ground_state": {"method": "r²SCAN", "program": "our DFT code", "energy_above_hull_meV_per_atom": 44, "magnetic_order": "antiferromagnetic"}, "notes_on_the_results": {"notes": ["Within 1.5 eV of the Fermi level the density of states, per eV and atom and averaged over about 0.1 eV, is highest (2.49) at the upper end of that range. Within 1.5 eV of the Fermi level it is lowest (0.91) at +0.20 eV."]}, "run_times": {"this_property": ["Our DFT code, r²SCAN single point with density of states (22 atoms, 105 k-points, 520-point k-mesh for the density of states, spin-polarised): 10 min on 16 vCPUs (Intel Xeon)."]}}